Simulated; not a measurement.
{"formula": "MnCO3", "space_group": "R-3c", "property": "quasiparticle band gap", "method": {"name": "G₀W₀ from r²SCAN, without phonons or spin–orbit coupling, but for the values that name the coupling", "program": "VASP 6.6.1", "known_error": "In our tests on 16 magnetic insulators of 3d metals, G₀W₀ from r²SCAN missed the measured gap, mostly an optical one, by 0.35 eV on average and by 1.1 at worst, and was usually too narrow."}, "notes": ["The d orbitals of Mn are filled as in the ground state, but neither r²SCAN nor G₀W₀ has a U.", "Excitations within a partly filled d shell can absorb light far below this gap.", "VASP gives the quasiparticle levels, in the ground state's magnetic order, and our own scripts extrapolate them in k-points and basis and interpolate them between k-points.", "Coordinates of k are in the reciprocal axes of the conventional cell.", "The remaining notes are on the crystal's structure and ground state.", "r²SCAN+U can choose the wrong magnetic order, or give one to a crystal that really has none."], "values": {"band_gap_eV": 6.34, "gap_type": "indirect", "valence_top_at": "zone-boundary point k = (0.5, 0, 0.5)", "conduction_bottom_at": "zone-boundary point k = (0, 0, 1.5)", "least_direct_gap_eV": 6.44, "least_direct_gap_at": "zone-boundary point k = (0, 0, 1.5)", "numerical_error_eV": 0.07, "band_gap_with_spin_orbit_eV": 6.34, "band_gap_in_r²SCAN_eV": 3.5, "quasiparticle_weight_at_valence_top": 0.76, "quasiparticle_weight_at_conduction_bottom": 0.78}, "structure": {"cell": {"a": 4.788, "c": 15.629}, "sites": [["Mn", "6b", 0, 0, 0], ["C", "6a", 0, 0, 0.25], ["O", "18e", 0.2686, 0, 0.25]], "relaxed_in": "r²SCAN+U (U = 1.7 eV on Mn)", "starting_structure": "a measured one from the Crystallography Open Database"}, "ground_state": {"method": "r²SCAN+U", "program": "our DFT code", "energy_above_hull_meV_per_atom": 0, "band_gap_eV": 4.32, "magnetic_order": "antiferromagnetic"}, "notes_on_the_results": {"notes": ["By their charge within the atoms' spheres, the states at the top are 57% Mn d and 33% O p, and those at the bottom 42% Mn d and 19% C p. In these runs r²SCAN's own gap is 3.50 eV. The electrons' permittivity ε∞, in the RPA on r²SCAN's orbitals, is 3.1 on the finest mesh. The quasiparticles' weights Z are 0.76 at the top and 0.78 at the bottom.", "Convergence: meshes of 8 and 16 k-points, with the screening and the empty bands cut off at 100 eV, put the two edge states 6.55 eV apart. Extrapolating the mesh changes that by −0.01 eV, and extrapolating the basis by −0.21 eV. These steps are numerical, and only their sum is G₀W₀'s gap. The basis's effect was found on a coarse mesh, with cutoffs of up to 400 eV, and carried to these states by a fit on their orbitals. The gap's numerical error is about ±0.07 eV, mostly from the basis.", "With spin–orbit coupling and the spins along c, the gap is 6.34 eV. The shifts are those of like states in self-consistent r²SCAN+U, at the edges' k-points and others near them in energy. That run has a U of 4 eV, starts from the collinear filling of the d orbitals, and tries no other."]}, "run_times": {"this_property": ["Our DFT code, r²SCAN+U single point with band energies (10 atoms, 432 k-points, bands at 2 k-points, spin-polarised): 4 s on 16 vCPUs (AMD EPYC)."]}}